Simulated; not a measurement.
{"material": "AlN with In on 16.7% of the cation sites, with the dopants confined to every second basal plane, stress-free", "series": ["AlN with 8 In on cation sites, in a cell of 48 formula units, stress-free: the dopants' arrangement changes", "AlN with 8 X on cation sites, in a cell of 48 formula units, with the dopants confined to every second basal plane, stress-free: the element X changes", "AlN with n In on cation sites, in a cell of 48 formula units, with the dopants confined to every second basal plane, stress-free: the number n changes"], "method": "Plane-wave PAW DFT in our DFT code, with static nuclei, in a neutral periodic cell of 48 formula units, Al40In8N48. Structures were searched with the learned potential PET-MAD, which also proposed the steps, and relaxed on r²SCAN+rVV10's forces at the k-point (¼, ¼, ¼). Values in r²SCAN, PBEsol and LDA are each relaxed again in that functional, on its own lattice, and HSE06's are single points on the r²SCAN+rVV10 structures. Energies, gaps and charges are taken on four k-points that include Γ, after a search for lower electronic states, which also tries spin in the main method, and in the others if the gap is narrow. A gap is between the last filled and the first empty level there, a defect's included. The smooth cutoff is centred at 570 eV, or 510 eV in HSE06. The cell's size and c/a are free, and it keeps its hexagonal shape. Coordinations are Hoppe's effective ones, with their weighted bond lengths. The dopants' and vacancies' sites aren't searched again in the reversed state, so it can differ in energy. Uniform reversal is a climbing elastic band on which the columns of atoms along c are held in step. The atoms are otherwise free. A barrier is its top over the starting state. That top wasn't tested for a second unstable direction, so a lower way may lie beside it. The polarisation is half the charge that a reversal moves along c, by Berry phases. Those phases, and the images' and the reversed state's energies, are at (¼, ¼, ¼). The steepest slope is the field along c at which the band's own path would run downhill throughout. Nothing is relaxed in a field, so it only estimates the intrinsic coercive field. Real films switch by nuclei and moving walls, at lower fields. The free path holds no atoms, and its barrier depends on the cell's size. It was searched with PET-MAD, on which its way between the saddles rests. The other methods have only the saddle that is highest in the main one.", "known_errors": ["The checks against measurements give mean differences, for r²SCAN+rVV10 unless another method is named. Our marks were set beforehand. A value's is in brackets, and changes between compositions or stresses have to be within 50% of their size, with 80% going the right way.", "The polarisation, against the remanent one of AlScN, AlBN, AlYN, AlGdN, GaScN and ZnMgO films: 7% off on 15 values (mark 10%); the changes are 37% off; 6 of 6 go the right way. This met our marks.", "The steepest slope of a uniform reversal's energy against its polarisation, in stress-free cells, against alloy films' coercive fields: 4.0 times as large on 9 values (mark 50%). This missed our marks. In clamped AlScN it's 6 times. Films switch by nuclei and moving walls.", "That slope's relative changes, against those of coercive fields: the changes are 39% off; 12 of 14 go the right way. This met our marks.", "Barriers have no measured values. Other dopants weren't checked, nor the effects of vacancies.", "VASP's r²SCAN+rVV10 differs by 1% on 6 barriers (of 228 meV per formula unit on average).", "In undoped crystals, on 24 barriers (of 409 meV per formula unit on average), the differences from the RPA are 3% for r²SCAN+rVV10, 4% for r²SCAN, 8% for PBEsol, 4% for LDA and 2% for HSE06.", "The free path is searched twice, the second time harder, and the lower sound one is kept. ", "Our DFT code warns that the Berry phases' mesh is coarse, but 2×2×4 k-points changed 7 polarisations by 0.2% at most.", "Another quasi-random arrangement of the dopants changed 12 uniform barriers by 4% on average, and 19 meV per formula unit at most."], "starting_state": {"r²SCAN+rVV10": {"a_A": 3.171, "c_A": 5.112, "c_over_a": 1.612, "mean_u": 0.3794, "least_and_most_buckling_of_a_column_A": [0.41, 0.71], "volume_per_cation_site_A3": 22.26, "by_element": {"Al": {"coordination": 4.0, "bond_A": 1.902, "bader_charge_e": 2.5}, "In": {"coordination": 4.0, "bond_A": 2.104, "bader_charge_e": 1.55}, "N": {"coordination": 3.8, "bond_A": 1.919, "bader_charge_e": -2.34}}}, "gap_eV": {"r²SCAN+rVV10": 3.22, "HSE06": 4.01}}, "uniform_reversal": {"by the layered hexagonal structure": {"motion": "Each buckled layer flattens, and buckles the other way.", "barrier_meV_per_formula_unit": {"r²SCAN+rVV10": 334.2, "r²SCAN": 343.5, "PBEsol": 299.0, "LDA": 303.5, "HSE06": 333.2}, "polarisation_uC_per_cm2": {"r²SCAN+rVV10": 131.5, "r²SCAN": 131.2, "PBEsol": 130.9, "LDA": 133.1}, "steepest_slope_as_a_field_there_and_back_MV_per_cm": {"r²SCAN+rVV10": [38.3, 38.3], "r²SCAN": [39.5, 38.9], "PBEsol": [34.0, 34.1], "LDA": [35.0, 35.0]}, "reversed_state's_energy_meV_per_formula_unit": {"r²SCAN+rVV10": 0.1, "r²SCAN": 0.1, "PBEsol": 0.1, "LDA": 0.1}, "r²SCAN+rVV10": {"anions'_mean_travel_against_the_cations_A": 1.233, "effective_charge_of_an_anion_over_that_travel_e": -2.97, "images": {"charge_switched_uC_per_cm2": [0.0, 7.7, 18.3, 33.7, 56.4, 88.6, 131.6, 174.7, 206.7, 229.4, 244.8, 255.4, 263.1], "energy_meV_per_formula_unit": [0.0, 21.5, 76.3, 154.9, 243.5, 312.6, 334.7, 312.5, 243.4, 155.0, 76.4, 21.6, 0.1], "largest_force_left_eV_per_A": 0.03}}, "top": {"r²SCAN+rVV10": {"a_A": 3.363, "c_A": 4.324, "c_over_a": 1.286, "mean_u": 0.5001, "least_and_most_buckling_of_a_column_A": [0.0, 0.0], "volume_per_cation_site_A3": 21.17, "by_element": {"Al": {"coordination": 4.4, "bond_A": 1.962, "bader_charge_e": 2.52}, "In": {"coordination": 4.8, "bond_A": 2.115, "bader_charge_e": 1.68}, "N": {"coordination": 4.4, "bond_A": 1.981, "bader_charge_e": -2.38}}}, "gap_eV": {"r²SCAN+rVV10": 2.76, "HSE06": 3.53}}}}, "lowest_free_path_found": {"search": "PET-MAD relaxed 10 paths, towards 1 reversed state. The one that was kept, by its r²SCAN+rVV10 top, began as the route by the layered hexagonal structure, taken by single columns. It has 20 high summits in PET-MAD, of which r²SCAN+rVV10 refined 1.", "barrier_meV_per_formula_unit": {"r²SCAN+rVV10": 96.3, "r²SCAN": 91.8, "PBEsol": 93.4, "LDA": 97.7, "HSE06": 91.5}, "r²SCAN+rVV10": {"barrier_eV_per_cell": 4.62, "barrier_over_the_lowest_uniform_one": 0.29, "columns_at_the_top": {"under a fifth of the way": 13, "on their way": 1, "over four fifths of the way": 10}}, "top": {"r²SCAN+rVV10": {"a_A": 3.18, "c_A": 5.199, "c_over_a": 1.635, "mean_u": 0.4826, "least_and_most_buckling_of_a_column_A": [-0.73, 0.73], "volume_per_cation_site_A3": 22.76, "by_element": {"Al": {"coordination": 3.9, "bond_A": 1.897, "bader_charge_e": 2.5}, "In": {"coordination": 3.9, "bond_A": 2.101, "bader_charge_e": 1.57}, "N": {"coordination": 3.8, "bond_A": 1.915, "bader_charge_e": -2.34}}}, "gap_eV": {"r²SCAN+rVV10": 2.88, "HSE06": 3.65}}}, "changes": {"from": "AlN with In on 16.7% of the cation sites, stress-free", "the barrier to uniform reversal by the layered hexagonal structure, in meV per formula unit": {"r²SCAN+rVV10": 21.9, "r²SCAN": 21.7, "PBEsol": 19.7, "LDA": 20.4, "HSE06": 20.6, "methods_agree_on_the_sign": "yes"}, "the barrier on the lowest free path found, in meV per formula unit": {"r²SCAN+rVV10": 2.7, "r²SCAN": 1.9, "PBEsol": 2.7, "LDA": 2.7, "HSE06": 1.2, "methods_agree_on_the_sign": "too close to tell"}, "the polarisation that reverses by the layered hexagonal structure, in μC/cm²": {"r²SCAN+rVV10": 1.1, "r²SCAN": 1.1, "PBEsol": 1.0, "LDA": 1.0, "methods_agree_on_the_sign": "yes"}}, "r²SCAN+rVV10_structure_at_the_top_by_the_layered_hexagonal_structure": {"cell_A": [[10.088, 0.0, 0.0], [0.0, 11.649, 0.0], [0.0, 0.0, 8.647]], "fractional_positions": {"Al": "0.9979 0.0117 0.9699; 0.1590 0.2536 0.9698; 0.9979 0.1702 0.2242; 0.1617 0.4152 0.2152; 0.9937 0.0079 0.4698; 0.1595 0.2524 0.4699; 0.9979 0.1702 0.7155; 0.1617 0.4152 0.7245; 0.9965 0.4910 0.9699; 0.9947 0.6589 0.2238; 0.1591 0.9221 0.2223; 0.9921 0.4934 0.4698; 0.9947 0.6589 0.7159; 0.1591 0.9221 0.7174; 0.3304 0.1750 0.2253; 0.5051 0.4192 0.2210; 0.5048 0.2530 0.4698; 0.3304 0.1750 0.7144; 0.5051 0.4192 0.7187; 0.3330 0.4980 0.9698; 0.5031 0.7404 0.9698; 0.3389 0.6647 0.2181; 0.5056 0.9104 0.2269; 0.5085 0.7458 0.4699; 0.3389 0.6647 0.7216; 0.5056 0.9104 0.7128; 0.8379 0.2538 0.9698; 0.6703 0.1681 0.2316; 0.8322 0.4148 0.2219; 0.6715 0.9992 0.4698; 0.8336 0.2518 0.4698; 0.6703 0.1681 0.7081; 0.8322 0.4148 0.7177; 0.6703 0.4993 0.9698; 0.6667 0.6633 0.2261; 0.8371 0.9184 0.2309; 0.6730 0.4991 0.4699; 0.8304 0.7484 0.4698; 0.6667 0.6633 0.7135; 0.8371 0.9184 0.7088", "In": "0.1656 0.7480 0.9699; 0.1619 0.7485 0.4699; 0.3350 0.0016 0.9698; 0.5026 0.2557 0.9699; 0.3385 0.0047 0.4698; 0.3319 0.4925 0.4699; 0.6693 0.0009 0.9699; 0.8308 0.7496 0.9698", "N": "0.9967 0.0068 0.2240; 0.1624 0.2512 0.2211; 0.9971 0.1703 0.4699; 0.1485 0.4110 0.4699; 0.9967 0.0068 0.7158; 0.1624 0.2512 0.7187; 0.9980 0.1729 0.9699; 0.1635 0.4158 0.9699; 0.9969 0.4950 0.2194; 0.1650 0.7491 0.2205; 0.9829 0.6530 0.4698; 0.1503 0.9278 0.4699; 0.9969 0.4950 0.7203; 0.1650 0.7491 0.7193; 0.9961 0.6469 0.9699; 0.1492 0.9267 0.9698; 0.3362 0.0017 0.2218; 0.5024 0.2513 0.2333; 0.3310 0.1882 0.4699; 0.5179 0.4133 0.4699; 0.3362 0.0017 0.7178; 0.5025 0.2513 0.7064; 0.3189 0.1796 0.9699; 0.5034 0.4327 0.9699; 0.3316 0.4965 0.2084; 0.5036 0.7462 0.2224; 0.3486 0.6704 0.4699; 0.5174 0.9063 0.4699; 0.3316 0.4965 0.7313; 0.5035 0.7462 0.7173; 0.3466 0.6587 0.9699; 0.5034 0.8979 0.9698; 0.6684 0.0006 0.2348; 0.8338 0.2514 0.2252; 0.6696 0.1664 0.4699; 0.8312 0.4141 0.4698; 0.6684 0.0006 0.7050; 0.8338 0.2514 0.7145; 0.6825 0.1755 0.9699; 0.8316 0.4144 0.9699; 0.6706 0.4995 0.2212; 0.8323 0.7505 0.2347; 0.6682 0.6621 0.4699; 0.8367 0.9170 0.4698; 0.6706 0.4995 0.7185; 0.8323 0.7505 0.7050; 0.6571 0.6569 0.9698; 0.8503 0.9236 0.9699"}}, "run_times": ["one route's r²SCAN+rVV10 relaxations and elastic bands in our DFT code, with starts and steps from PET-MAD (96 atoms): 566 s on 8 vCPUs (Intel Xeon).", "a search for paths with PET-MAD, and its r²SCAN+rVV10 saddles in our DFT code, 2 runs (96 atoms): 2,982 to 4,264 s each on 16 vCPUs (Intel Xeon).", "r²SCAN+rVV10 single points in our DFT code, with a search for lower electronic states and Bader charges (96 atoms): 653 s on 8 vCPUs (Intel Xeon).", "the phases, bands and saddle relaxed again in r²SCAN, in our DFT code, with steps from PET-MAD (96 atoms): 530 s on 8 vCPUs (Intel Xeon).", "r²SCAN single points in our DFT code, with a search for lower electronic states (96 atoms): 88 s on 8 vCPUs (AMD EPYC).", "the phases, bands and saddle relaxed again in PBEsol, in our DFT code, with steps from PET-MAD (96 atoms): 541 s on 8 vCPUs (Intel Xeon).", "PBEsol single points in our DFT code, with a search for lower electronic states (96 atoms): 112 s on 8 vCPUs (Intel Xeon).", "the phases, bands and saddle relaxed again in LDA, in our DFT code, with steps from PET-MAD (96 atoms): 336 s on 8 vCPUs (Intel Xeon).", "LDA single points in our DFT code, with a search for lower electronic states (96 atoms): 51 s on 8 vCPUs (AMD EPYC).", "HSE06 single points in our DFT code, with a search for lower electronic states (96 atoms): 950 s on 16 vCPUs (Intel Xeon).", "r²SCAN+rVV10 single points in our DFT code, with a search for lower electronic states and Berry phases (96 atoms): 319 s on 8 vCPUs (Intel Xeon).", "r²SCAN single points in our DFT code, with a search for lower electronic states and Berry phases (96 atoms): 201 s on 8 vCPUs (Intel Xeon).", "PBEsol single points in our DFT code, with a search for lower electronic states and Berry phases (96 atoms): 175 s on 8 vCPUs (Intel Xeon).", "LDA single points in our DFT code, with a search for lower electronic states and Berry phases (96 atoms): 123 s on 8 vCPUs (Intel Xeon)."]}